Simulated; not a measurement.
{"material": "amorphous Hf₅₁Zr₄₉ oxynitride with 5% N", "family": "amorphous high-κ oxides", "design": {"base": "Hf", "second": "Zr", "second_percent": 49, "third": null, "third_percent": 0, "fourth": null, "fourth_percent": 0, "nitrogen": 5}, "nominal_atomic_percent": {"Hf": 17.28, "N": 3.31, "O": 62.81, "Zr": 16.6}, "method": "The learned potential PET-MAD-S 1.6 cooled 6 melts of about 100 atoms (starting temperature 4100 to 4500 K) at 90 to 290 K/ps, with its pressure corrected to DFT's, to 45% of their starting temperature, and then to 300 K in a few ps. r²SCAN+rVV10 then relaxed each glass's atoms and volume at 0 K. Springs kept the hot anions from pairing. So fast a quench leaves more disorder than a real glass has, and the composition may really crystallise or unmix. VASP then calculated the cells in r²SCAN+rVV10 at one k-point, without spin. A cell counts as relaxed if no force is over 0.15 eV/Å. A learned potential proposes how the ions follow a strain or a field, and directions in which it slides are pinned. That can leave one cell's modulus a fifth too high. The moduli are Voigt's averages, an upper bound. Neighbours are counted within 1.32 times the cation's usual distance to its three nearest anions, and their means are over the cations. The mean bond length averages each kind of bond's median. The formation energy is from the elements' crystals and molecules, whose runs had their own cutoff and k-meshes, with no correction. The electrons' responses are plain r²SCAN's. The spectrum is of independent electrons on a finer mesh, with the empty bands raised by HSE06's shift. Tauc's line is fitted where α is 30,000 to 200,000 per cm, and no gap is given where it ends well below the cells' lowest transitions. The index is at 633 nm, from ε∞ in a finite field, with that spectrum's dispersion.", "check_against_measurements": {"summary": "Against measurements on dense films and bulk glasses of oxides and oxynitrides, this method's mean error, and its root-mean-square error in a change, were: density 1% low and 5% (45 cases); Young's modulus 18% low and 21% (29 cases); index 1% high and 3% (34 cases); dielectric constant κ 3% low and 37% (76 cases); Tauc gap 13% low and 23% (31 cases, and 1 with no value). Over amorphous materials of all sorts, they were 1% high and 2% for 50 bond lengths, and 1% high and 13% for 53 coordination numbers. No formation energy or thermal conductivity was compared.", "properties": {"density": {"bar": "met", "least_change_taken_as_resolved": "12%"}, "Young's modulus": {"bar": "missed, with an error in a change of 21% (23% among films), against a bar of 11% and 64% for predicting no change", "least_change_taken_as_resolved": "26%"}, "refractive index": {"bar": "missed, with an error in a change of 4.1% among films, against a bar of 3.5% and 19% for predicting no change", "least_change_taken_as_resolved": "7%"}, "dielectric constant κ": {"bar": "missed, with an error in a change of 37% (45% among films), against a bar of 15% and 90% for predicting no change", "least_change_taken_as_resolved": "57%"}, "Tauc gap": {"bar": "missed, with an error in a change of 23%, against a bar of 9% and 39% for predicting no change", "least_change_taken_as_resolved": "26%"}, "mean bond length": {"bar": "missed, with an error in a change of 2.7% among films, against a bar of 2% and 22% for predicting no change", "least_change_taken_as_resolved": "4%"}, "mean coordination number": {"bar": "missed, with an error in a change of 13% (15% among films), against a bar of 10% and 69% for predicting no change", "least_change_taken_as_resolved": "17%"}}}, "known_limit": "In the comparison with measurements, five of nine films with much La or Zr had a calculated κ of 1.6 to 1.8 times the measured one, though two of LaLuO₃ had a third too little. So a rise in κ that comes from adding either may not be real.", "density_g_per_cm3": {"mean": 7.529, "standard_error": 0.141, "cells": 6}, "youngs_modulus_gpa": {"mean": 152.673, "standard_error": 6.193, "cells": 5}, "refractive_index": {"mean": 2.205, "standard_error": 0.014, "cells": 4}, "static_dielectric_constant": {"mean": 23.128, "standard_error": 0.884, "cells": 4}, "tauc_gap_ev": {"mean": 4.404, "standard_error": 0.092, "cells": 4}, "mean_coordination": {"mean": 6.466, "standard_error": 0.071, "cells": 6}, "mean_bond_length_angstrom": {"mean": 2.126, "standard_error": 0.003, "cells": 6}, "formation_energy_ev_per_atom": {"mean": -3.57, "standard_error": 0.012, "cells": 6}, "reuss_lower_bound_on_youngs_modulus_gpa": 132.482, "neighbours": {"Hf": {"N": {"number": 0.413, "median_distance_angstrom": 2.114}, "O": {"number": 5.981, "median_distance_angstrom": 2.108}}, "N": {"Hf": {"number": 2.15, "median_distance_angstrom": 2.114}, "Zr": {"number": 1.75, "median_distance_angstrom": 2.14}}, "O": {"Hf": {"number": 1.646, "median_distance_angstrom": 2.108}, "Zr": {"number": 1.638, "median_distance_angstrom": 2.145}}, "Zr": {"N": {"number": 0.35, "median_distance_angstrom": 2.14}, "O": {"number": 6.19, "median_distance_angstrom": 2.145}}}, "spectrum": {"note": "Near and below the gap it includes the defect states that so fast a quench leaves.", "photon_energy_ev": [3.4, 3.9, 4.4, 4.9, 5.4, 5.9, 6.4, 6.9, 7.4], "epsilon_2": [0.0, 0.0, 0.023, 0.259, 0.877, 1.79, 3.131, 4.483, 5.384]}, "notes_on_the_results": {"remarks": ["2 of the 6 melts showed Bragg peaks at first, and ended amorphous only when cooled again, faster.", "Cell 5 gave no elastic constants. They came out unstable, which this method's noise can cause.", "HSE06's highest filled and lowest empty levels at Γ, which may be a defect's, lie 4.39, 4.44, 4.64, 4.55 eV apart in the cells. It puts the six levels on each side of the gap 1.02 eV further apart, on average, than r²SCAN does.", "Tauc's line is fitted to the cells' mean r²SCAN spectrum of independent electrons, raised by that much, where α is 30,000 to 200,000 cm⁻¹. α first reaches 10,000 cm⁻¹ at 4.65 eV and 100,000 cm⁻¹ at 5.50 eV.", "The cells' own indices are 2.247, 2.180, 2.194, 2.200, and those cells' mean density is 7.673 g/cm³."]}, "run_times": ["melt and quench on the learned potential PET-MAD-S 1.6 (with VASP's single points, to correct its pressure), 6 runs (98 to 103 atoms): 6,238 to 14,722 s each on 4 vCPUs (AMD EPYC).", "r²SCAN+rVV10 relaxation in VASP, 6 runs (98 to 103 atoms): 304 to 861 s each on 16 vCPUs (AMD EPYC, Intel Xeon).", "r²SCAN response to a field in VASP, 4 runs (98 to 103 atoms): 1,084 to 2,545 s each on 16 vCPUs (AMD EPYC, Intel Xeon).", "r²SCAN+rVV10 force constants in VASP, 4 runs (98 to 103 atoms): 503 to 766 s each on 16 vCPUs (AMD EPYC, Intel Xeon).", "r²SCAN+rVV10 elastic constants in VASP, 5 runs (98 to 103 atoms): 775 to 1,563 s each on 16 vCPUs (AMD EPYC).", "HSE06 levels in VASP, 4 runs (98 to 103 atoms): 174 to 415 s each on 16 vCPUs (AMD EPYC, Intel Xeon).", "r²SCAN optical spectrum in VASP, 4 runs (98 to 103 atoms): 712 to 1,142 s each on 16 vCPUs (AMD EPYC).", "r²SCAN+rVV10 elastic constants in VASP, with no result: 1,278 s on 16 vCPUs (AMD EPYC)."]}